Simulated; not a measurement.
{"formula": "Sc2(SO4)3", "space_group": "R-3c", "property": "orbital make-up of the electronic states", "method": {"name": "r²SCAN, with Löwdin's projections of the states", "program": "our DFT code", "known_error": "In our tests on 61 crystals, our DFT code and VASP agreed within 0.05 eV on a centre and 1 point on a share nine times in ten, but another choice of orbitals often changes a share by 10 to 60% of itself, and typically moves a centre by 0.1 eV, or by 0.3 for an early metal's d and 0.7 for a metal's p."}, "notes": ["Our DFT code projects the states on free atoms' orbitals, made orthogonal by Löwdin's method, and our own script averages over energy, so counts and shares are approximate.", "A shell's centre is the mean energy of the middle 80% of its filled states, over all its element's atoms, and its marks are the means around their 10% and 90% points. Its count includes its share of the bonds, so a formally empty shell has one too.", "What a shell has below the lowest energy that is counted, as in the 2s bands of N, O and F, is left out, so its count can be short.", "Energies are from the valence-band top, and states are counted down to −12 eV. A shell may have gaps between its marks, so its centre is a mean and needn't be a level. Weight in a distant band can pull a mark far out, and the centre too.", "The shares of the highest filled and the lowest empty state are means over any states that are degenerate with them. Those within 0.3 eV can differ, since a flatter band nearby can outweigh that state.", "The rest of the states lies in shells that aren't named, such as most elements' outer s, or in no orbital, as between the atoms. Most metals' empty p shells aren't projected on, so their neighbours' counts and shares take in part of that weight.", "The d shell of Sc is wide enough to take in part of the neighbours' states, so its weight in the filled states can be too high.", "The remaining notes are on the crystal's structure and ground state.", "The gap in r²SCAN is typically 20 to 30% too narrow, by our tests."], "structure": {"cell": {"a": 8.791, "c": 22.628}, "sites": [["Sc", "12c", 0, 0, 0.1438], ["S", "18e", 0.2865, 0, 0.25], ["O", "36f", 0.0284, 0.206, 0.9084], ["O", "36f", 0.0286, 0.2055, 0.1974]], "relaxed_in": "r²SCAN", "starting_structure": "a measured one from the Crystallography Open Database"}, "values": {"filled_shells": {"Sc 3d": {"electrons_per_atom": 1.1, "centre_eV": -4.03, "lower_mark_eV": -8.2, "upper_mark_eV": -0.8}, "S 3p": {"electrons_per_atom": 1.2, "centre_eV": -6.28, "lower_mark_eV": -6.9, "upper_mark_eV": -3.5}, "O 2p": {"electrons_per_atom": 4.9, "centre_eV": -2.92, "lower_mark_eV": -7.0, "upper_mark_eV": -0.4}}, "shares_within_0.3_eV_of_the_valence_band_top_percent": {"O 2p": 99, "Sc 3d": 1, "the rest": 1}, "shares_within_0.3_eV_of_the_conduction_band_bottom_percent": {"Sc 3d": 86, "O 2p": 6, "S 3p": 4, "the rest": 4}, "shares_of_the_highest_filled_state_percent": {"O 2p": 99}, "shares_of_the_lowest_empty_state_percent": {"Sc 3d": 86, "S 3p": 5, "O 2p": 4, "the rest": 4}}, "ground_state": {"method": "r²SCAN", "program": "our DFT code", "energy_above_hull_meV_per_atom": 0, "magnetic_order": "none"}, "run_times": {"this_property": ["Our DFT code, r²SCAN single point with density of states (34 atoms, 4×4×4 k-mesh, 8×8×8 k-mesh for the density of states): 38 s on 16 vCPUs (AMD EPYC)."]}}